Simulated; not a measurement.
{"formula": "NiI2", "space_group": "R-3m", "property": "relaxed structure and ground state", "method": {"name": "PBEsol", "program": "VASP 6.6.1", "in_general": "The crystal is relaxed with density functional theory in VASP, a plane-wave PAW code, using PBEsol, a GGA functional, with spin. DFT starts from a learned potential's guess (PET-MAD or PET-OMat) where that lies near the starting structure, and from the starting structure too where the guess goes far. A few collinear magnetic orders are tried wherever a moment survives, and the relaxation keeps the starting symmetry unless such an order lowers it. All this is at 0 K, for perfectly ordered crystals, without zero-point energy, spin–orbit coupling, a Hubbard U or long-range dispersion forces. VASP gives the energies, forces and stresses, and our own optimiser moves the atoms and the cell, with the stress corrected for the finite cutoff.", "caveats": ["Spin–orbit coupling, which is left out, may narrow or close this gap. In our tests on 207 iodides, pooled over methods from PBE and r²SCAN to hybrids and G₀W₀, it took 0.2 eV off the gap in the median, and up to 0.5.", "The ground state's runs didn't search the filling of the open d or f shell, so a state of lower energy, perhaps with a gap, may have been missed."]}, "structure": {"cell": {"a": 3.877, "c": 18.827}, "sites": [["Ni", "3a", 0, 0, 0], ["I", "6c", 0, 0, 0.255]], "relaxed_in": "PBEsol", "starting_structure": "a calculated one from the Materials Project", "before_relaxation": {"space_group": "R-3m", "cell": {"a": 3.955, "c": 21.024}, "sites": [["Ni", "3a", 0, 0, 0], ["I", "6c", 0, 0, 0.2605]]}}, "values": {"volume_Å3_per_atom": 27.23, "density_g_per_cm3": 6.35, "formation_energy_eV_per_atom": -0.111, "band_gap_eV": 0.1, "least_direct_gap_eV": 0.43, "magnetic_order": "antiferromagnetic", "net_spin_moment_μB_per_formula_unit": 0.0, "largest_atomic_spin_moment_μB": 1.16}, "notes_on_the_results": {"notes": ["Relaxed NiI₂: space group R-3m, 3 atoms in the primitive cell, 27.23 Å³ per atom, 6.35 g/cm³", "Neighbours: Ni has 6 I at 2.68 Å [NiI₆ octahedron]. I has 3 Ni at 2.68 Å. The shortest Ni–Ni distance is 3.88 Å.", "The strongest bonds, judged by their lengths, form layers, and the shortest contact between those is I–I at 4.01 Å.", "Formation energy: −0.111 eV per atom, from ferromagnetic fcc Ni (space group Fm-3m) and solid I₂ (space group Cmce).", "Magnetism: antiferromagnetic, with no net moment. Spins are parallel out to 3.88 Å, and opposed in all of the Ni–Ni pairs at 6.66 Å and in none at 6.71 Å. The spins form alternating (001) layers, 6.3 Å apart. The moments within atomic spheres, whose radii are about 0.4 of each atom's shortest bond and so grow with it, are Ni ±1.16, I ±0.21 μB.", "This is the lowest state found from 14 collinear starts. On one structure close to the final one, rougher runs with fewer k-points give the states these energies in meV per Ni, by the share of Ni–Ni pairs that are opposed: this order (none at 3.88 Å and all at 6.66 Å), −49; 2/3 at 3.88 Å and 1/3 at 6.66 Å, −14.0; parallel, 0; 2/3 at 3.88 Å and 2/3 at 6.66 Å, +23. With each relaxed and with the full k-points, this state lies 37 meV per Ni below parallel spins.", "Band gap (PBEsol): 0.10 eV, indirect. The least direct gap is 0.43 eV. That is in the zone of the magnetic cell, which is twice as large as the crystal's primitive cell and folds its bands. Spin–orbit coupling, which is left out, may narrow or close this gap. In our tests on 207 iodides, pooled over methods from PBE and r²SCAN to hybrids and G₀W₀, it took 0.2 eV off the gap in the median, and up to 0.5."]}, "run_times": {"this_calculation": ["VASP, PBEsol single point, 18 runs (light settings): from 10 s (3 atoms, 256 k-points) to 69 s (12 atoms, 64 k-points, spin-polarised) on 16 vCPUs, summing to 8.8 min.", "The learned potential PET-OMat, finite-difference Hessian to precondition DFT's relaxation, 16 runs: from 7 s (6 atoms) to 14 s (3 atoms) on 4 vCPUs (AMD EPYC), summing to 2.8 min.", "VASP, PBEsol relaxation, 17 runs: from 46 s (3 atoms, 256 k-points, 4 steps) to 65 min (12 atoms, 512 k-points, spin-polarised, 5 steps) on 16 vCPUs, summing to 2.8 h.", "VASP, PBEsol single point with band energies (6 atoms, 1,024 k-points, bands at 136 k-points, spin-polarised): 3.5 min on 16 vCPUs (Intel Xeon).", "Together these used 49 vCPU-hours."]}}